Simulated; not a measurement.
{"formula": "Sc2P3N7", "space_group": "P-42_1m", "property": "dielectric response", "method": {"name": "r²SCAN perturbation theory, at 0 K", "program": "dft", "known_error": "In our tests against measurements, in r²SCAN, electronic permittivities over 5, in transition metals' compounds, were typically 16% too high (12 crystals), and static ones under 20 in those compounds were 13% off (10, mostly measured at room temperature)."}, "notes": ["The indices and the reflectance, at normal incidence, hold well below the gap and above the vibrations, and the polarisability is by Clausius and Mossotti's relation. A single permittivity is a mean over directions, and the single index and the reflectance follow from the mean electronic permittivity. The principal indices are listed lowest first, and the birefringence is their spread.", "Tensors have x along a and y in the plane of a and b, and a Born tensor is that of the atom at its site's listed position, with a row for each direction of the field. An element's sites are numbered in the structure's order.", "The listed frequencies are harmonic, at Γ and transverse, with each degenerate set given once. Stability away from Γ wasn't calculated.", "The static permittivity is for a cell that keeps its shape, so it leaves out any part from a piezoelectric strain.", "The remaining notes are on the crystal's structure and ground state.", "The gap in r²SCAN is typically 20 to 30% too narrow, by our tests."], "caution": "Some of these results are doubtful; see the notes after them.", "structure": {"cell": {"a": 7.218, "c": 4.793}, "sites": [["Sc", "4e", 0.1567, 0.6567, 0.4794], ["P", "2a", 0, 0, 0], ["P", "4e", 0.3562, 0.8562, 0.0384], ["N", "2c", 0, 0.5, 0.8105], ["N", "4e", 0.359, 0.859, 0.7095], ["N", "8f", 0.0901, 0.1597, 0.801]], "relaxed_in": "r²SCAN", "starting_structure": "a guess, made by putting other elements into another crystal's structure, and relaxing or resizing it with learned potentials"}, "values": {"static_permittivity": 14.2, "electronic_permittivity": 5.48, "ionic_permittivity": 8.75, "refractive_index": 2.34, "principal_refractive_indices": [2.315, 2.315, 2.391], "birefringence": 0.076, "reflectance_below_the_gap": 0.161, "electronic_polarisability_Å3_per_formula_unit": 17.8, "static_permittivity_tensor": [[14.8, 0, 0], [0, 14.8, 0], [0, 0, 13.0]], "electronic_permittivity_tensor": [[5.36, 0, 0], [0, 5.36, 0], [0, 0, 5.72]], "born_charges_e": [{"site": "Sc", "mean": 3.72, "tensor": [[3.62, 0.55, -0.14], [0.55, 3.62, -0.14], [-0.09, -0.09, 3.92]]}, {"site": "P1", "mean": 4.13, "tensor": [[4.56, -0.05, 0], [0.05, 4.56, 0], [0, 0, 3.26]]}, {"site": "P2", "mean": 3.59, "tensor": [[3.35, 0.03, -0.12], [0.03, 3.35, -0.12], [0.14, 0.14, 4.08]]}, {"site": "N1", "mean": -2.83, "tensor": [[-2.74, 0.65, 0], [0.65, -2.74, 0], [0, 0, -3.0]]}, {"site": "N2", "mean": -2.64, "tensor": [[-2.29, -0.21, 0.08], [-0.21, -2.29, 0.08], [0.03, 0.03, -3.32]]}, {"site": "N3", "mean": -2.66, "tensor": [[-2.47, -0.35, 0.37], [-0.41, -3.11, 0.06], [0.4, 0.31, -2.4]]}], "infrared_active_frequencies_cm-1": [139, 205, 215, 272, 297, 311, 340, 354, 395, 396, 418, 431, 460, 508, 513, 586, 656, 682, 763, 783, 801, 872, 969, 1007, 1030, 1052, 1090, 1177], "permittivity_that_each_adds": [0.0, 0.0, 2.86, 0.03, 1.27, 0.19, 0.21, 0.17, 0.0, 0.36, 0.61, 0.01, 0.01, 0.02, 1.49, 0.01, 0.0, 0.04, 0.15, 0.1, 0.01, 0.1, 0.48, 0.19, 0.01, 0.39, 0.02, 0.02], "other_optical_frequencies_cm-1": [143, 146, 189, 263, 284, 303, 305, 358, 379, 399, 417, 442, 559, 571, 622, 736, 759, 788, 827, 997, 1040, 1088, 1109], "highest_polar_longitudinal_frequency_cm-1": 1186}, "ground_state": {"method": "r²SCAN", "program": "dft", "energy_above_hull_meV_per_atom": 0, "magnetic_order": "none"}, "notes_on_the_results": {"notes": ["The k-mesh may be coarse for the vibrations. It wasn't refined further, since a small error in their forces would change the static permittivity by under 4%.", "Of the 8.75 that the ions add to the mean permittivity, 2.86 comes from the vibration at 215 cm⁻¹ (kinetic energy 63% Sc, 21% N and 16% P), 1.49 from that at 513 cm⁻¹ (71% N and 29% P) and 1.27 from that at 297 cm⁻¹ (61% Sc, 25% N and 13% P). The polar vibrations' mean frequency, weighted by what each adds and taken over inverse squares, is 303 cm⁻¹.", "The lowest optical vibration's kinetic energy is 46% N, 43% Sc and 11% P, and the highest one's 85% N and 15% P."]}, "run_times": {"this_property": ["r²SCAN DFPT Γ-point phonons, permittivity and Born charges with their ground state (24 atoms, 48 k-points, further k-points of its own for the field's response): 64 s on 16 vCPUs (AMD EPYC)."]}}